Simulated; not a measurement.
{"formula": "LaMnFeO5", "space_group": "Pbam", "property": "magnetic ordering temperature, exchange couplings and magnons", "method": {"name": "r²SCAN linear response, with a classical Monte Carlo", "program": "The DFT code and UppASD 6.0.2"}, "notes": ["These values belong to the calculated collinear order, which may well not be the real one, and another order would have others.", "The spins are turned slightly, with all the electrons free to relax, and the energy is mapped on E = −Σ J e·e over pairs of unit vectors, so a positive J favours parallel spins.", "The response leaves out the U with which the crystal was relaxed.", "The model leaves out anisotropy, which can hold a collinear order against a small gain.", "The Curie–Weiss temperature is much rougher than an ordering temperature, and can have the wrong sign where couplings compete.", "A coupling's neighbours are the number of such pairs that an atom of its first site has, on average.", "An element's sites are numbered as they come in the structure.", "The remaining notes are on the crystal's structure and ground state.", "In our tests on oxides, the gap in r²SCAN with a U missed measured ones by 0.5 eV on average, and was about as often too wide as too narrow.", "r²SCAN+U can choose the wrong magnetic order, or give one to a crystal that really has none."], "caution": "Some of these results are doubtful; see the notes after them.", "values": {"curie_temperature_K": null, "mean_field_temperature_K": null, "curie_weiss_temperature_K": -180, "model_keeps_the_order": false, "magnon_bandwidth_meV": null, "mean_spins_with_what_they_induce_μB": {"Mn": 2.85, "Fe": 4.85}, "chief_couplings": [{"pair": "Mn–Mn", "distance_Å": 2.82, "neighbours": 1, "spins": "parallel", "J_meV": 0.14}, {"pair": "Mn–Mn", "distance_Å": 2.93, "neighbours": 1, "spins": "parallel", "J_meV": 2.1}, {"pair": "Mn–Mn", "distance_Å": 5.75, "neighbours": 2, "spins": "parallel", "J_meV": -1.3}, {"pair": "Fe–Fe", "distance_Å": 3.04, "neighbours": 1, "spins": "parallel", "J_meV": -0.27}, {"pair": "Mn–Fe", "distance_Å": 3.51, "neighbours": 2, "spins": "opposed", "J_meV": -13.6}, {"pair": "Mn–Fe", "distance_Å": 3.54, "neighbours": 2, "spins": "opposed", "J_meV": -12.1}, {"pair": "Mn–Fe", "distance_Å": 5.4, "neighbours": 2, "spins": "opposed", "J_meV": -0.6}, {"pair": "Mn–Fe", "distance_Å": 5.86, "neighbours": 2, "spins": "opposed", "J_meV": 0.7}]}, "structure": {"cell": {"a": 7.67, "b": 8.749, "c": 5.745}, "sites": [["La", "4g", 0.1413, 0.3289, 0], ["Mn", "4e", 0, 0, 0.2548], ["Fe", "4h", 0.1132, 0.6426, 0.5], ["O", "4f", 0, 0.5, 0.2756], ["O", "4g", 0.1511, 0.0508, 0], ["O", "4h", 0.1519, 0.0623, 0.5], ["O", "8i", 0.0936, 0.7982, 0.2522]], "relaxed_in": "r²SCAN+U (U = 1.7 eV on Mn and 2.5 eV on Fe)", "starting_structure": "a guess, made by putting other elements into another crystal's structure, and relaxing or resizing it with learned potentials"}, "ground_state": {"method": "r²SCAN+U", "program": "dft", "energy_above_hull_meV_per_atom": 0, "magnetic_order": "ferrimagnetic"}, "notes_on_the_results": {"notes": ["In this calculation it is an insulator. The moments on O1 (0.29 μB) and O4 (0.10 μB) count as induced, and not as spins. Induced moments are by Hirshfeld's partitioning.", "All of one atom's couplings add up to: Mn +49.1, Fe +47.0 meV. In such a sum each counts as positive where it favours this order. The model fades them out between 7 and 14 Å, and each sum is of the faded ones, though the chief couplings are given whole. In the model, parallel spins lie 50 meV per spin above this order, with the structure held.", "Cooled in UppASD, the model ends in another collinear order, 0.75 meV per spin below this order. That gain is 3.0% of the cooled state's energy. In that state the Mn–Fe pairs at 5.40 Å that are opposed in this order have a mean cosine of +1.00, and the Mn–Mn pairs at 5.75 Å that are parallel in this order have a mean cosine of −1.00.", "In a classical Monte Carlo (UppASD) the cooled state orders at 92 K, against 192 K in mean field. Since that state isn't the collinear order that was calculated, neither of its temperatures is given as a value. In a ferrimagnet the Curie–Weiss temperature describes only the susceptibility far above the transition, and says little about the transition itself.", "The response is on a k-mesh of 72 points, with a smearing of 0.05 eV.", "With the same couplings, quantum spins that all had one S would have mean-field and Curie–Weiss temperatures (S + 1)/S times as large as these classical ones. But the model's moments differ in size, and if the real spins do too, no such factor holds.", "For Cr, Mn, Fe and Ni, r²SCAN's couplings are usually too strong (judging by Alaei et al., arXiv:2504.15764). Classical spins order too low, which partly hides that in the temperature."]}, "run_times": {"this_property": ["r²SCAN single point (32 atoms, 54 k-points, spin-polarised, light settings): 13 s on 16 vCPUs (AMD EPYC).", "r²SCAN single point with exchange couplings (32 atoms, 72 k-points, spin-polarised): 9.1 min on 16 vCPUs (Intel Xeon).", "UppASD, classical Heisenberg Monte Carlo temperature scan with the model's ground state (8 spins and 982 couplings per cell, supercells of some thousands of spins): 6.1 min on 2 vCPUs (AMD EPYC).", "Together these used 2.7 vCPU-hours."]}}